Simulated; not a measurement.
{"formula": "Ca2Fe6P5", "space_group": "I4/mmm", "property": "Bader charges", "method": {"name": "r²SCAN, with Bader's analysis of the density", "program": "our DFT code", "known_error": "In our tests on over 100 crystals, our DFT code's and VASP's mean charges of an element differed by 0.01 e in the median, and by about 0.3 e at most, in perchlorates, where our DFT code's match a calculation with all the electrons."}, "notes": ["Sites are numbered by element in the order of the structure's list, and are given only where an element's atoms differ by 0.05 e or more.", "A Bader charge is not an oxidation state: in a salt it's usually smaller, and in an alloy it also counts how the atoms share the space.", "Our own script averages the atoms' charges, and gives any maximum of the density on a bond between two like atoms of a non-metal or metalloid to those atoms.", "Electrons between the atoms, as in an electride, count as an atom's unless the density has a maximum there.", "The remaining notes are on the crystal's structure and ground state.", "r²SCAN puts the magnetic metals Cr, Fe and Co too low in energy beside many of their compounds, so one that has been made can seem unstable, most of all where that element is among its competing phases.", "In square sheets of Fe in tetrahedra, r²SCAN gives moments that are too large, and often a gap. Real crystals with such sheets are mostly metals, with smaller moments or, as in FeSe and LiFeAs, no magnetic order.", "r²SCAN can give a metal moments that are too large, or that the real one lacks, and can choose the wrong order."], "caution": "The crystal's structure or ground state is in some doubt; see the notes after the results.", "structure": {"cell": {"a": 3.776, "c": 28.038}, "sites": [["Ca", "4e", 0, 0, 0.1494], ["Fe", "4d", 0, 0.5, 0.25], ["Fe", "8g", 0, 0.5, 0.0472], ["P", "2a", 0, 0, 0], ["P", "4e", 0, 0, 0.2942], ["P", "4e", 0, 0, 0.4068]], "relaxed_in": "r²SCAN", "starting_structure": "a calculated one from the Open Quantum Materials Database"}, "values": {"mean_charges_e": {"Ca": 1.45, "Fe": 0.47, "P": -1.14}, "charges_of_unlike_sites_e": {"Fe1": 0.42, "Fe2": 0.49, "P1": -0.98, "P2": -1.15, "P3": -1.21}, "mean_basin_volumes_Å3": {"Ca": 13.5, "Fe": 11.4, "P": 20.8}}, "ground_state": {"method": "r²SCAN", "program": "our DFT code", "energy_above_hull_meV_per_atom": 44, "magnetic_order": "antiferromagnetic"}, "notes_on_the_results": {"notes": ["The remaining notes are on the crystal's structure and ground state.", "In its magnetic order, a distortion strains the crystal by up to 2.1%, which is averaged out in the structure that is given."]}, "run_times": {"this_property": ["Our DFT code, r²SCAN single point with Bader charges (26 atoms, 240 k-points, spin-polarised): 90 s on 16 vCPUs (AMD EPYC)."]}}